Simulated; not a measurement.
{"formula": "K3CuP2S7", "space_group": "P2_1/c", "property": "refractive index and optical absorption", "method": {"name": "r²SCAN+rVV10 by independent particles, moved to HSE06's gap, without excitons, local fields, phonons or spin–orbit coupling", "program": "dft", "known_error": "In our tests on 54 crystals with direct gaps over 1.2 eV, it missed the refractive index measured below the gap by 3% on average, while Abbe numbers were about a quarter too high, and absorption near the edge was often only half the measured."}, "notes": ["Local fields, which are strong in a molecule or a molecular ion, would lower the index most along its bonds, and can halve the birefringence.", "The onsets share the error of HSE06's gap. In our tests on 80 compounds of Cu or Ag, HSE06 missed the measured gap by 0.35 eV on average, and was usually too narrow.", "Coordinates of k are in the reciprocal axes of the conventional cell.", "The remaining notes are on the crystal's structure and ground state.", "r²SCAN+rVV10 puts Cu's and Ag's filled d levels too high, so such a compound's gap is typically 0.6 to 1.1 eV too narrow, and can close."], "structure": {"cell": {"a": 15.021, "b": 6.671, "c": 12.943, "beta": 99.42}, "sites": [["K", "4e", 0.0274, 0.2227, 0.4042], ["K", "4e", 0.1972, 0.7366, 0.8175], ["K", "4e", 0.4276, 0.133, 0.8399], ["Cu", "4e", 0.3033, 0.5186, 0.0643], ["P", "4e", 0.146, 0.2404, 0.6702], ["P", "4e", 0.3385, -0.0012, 0.1148], ["S", "4e", 0.0123, 0.1949, 0.1492], ["S", "4e", 0.1635, 0.5205, 0.0919], ["S", "4e", 0.1918, 0.0147, 0.0854], ["S", "4e", 0.209, 0.2354, 0.8183], ["S", "4e", 0.3615, 0.7052, 0.5042], ["S", "4e", 0.3848, 0.5991, 0.7592], ["S", "4e", 0.3957, 0.2366, 0.581]], "relaxed_in": "r²SCAN+rVV10", "starting_structure": "a calculated one from the Materials Project"}, "values": {"refractive_index_at_long_wavelengths": 2.09, "electronic_permittivity": 4.37, "refractive_index_at_589_nm": 2.17, "refractive_index_at_589_nm_by_polarisation": {"nearly perpendicular to the ab plane": 2.1, "at 8° from a": 2.19, "along b": 2.23}, "birefringence_at_long_wavelengths": 0.096, "birefringence_at_589_nm": 0.125, "abbe_number": 18, "onset_of_direct_absorption_at_1_per_μm_eV": 3.56, "onset_above_band_gap_eV": 0.13, "onset_of_direct_absorption_at_10_per_μm_eV": 3.83, "direct_absorption_at_589_nm_per_μm": 0, "efficiency_of_an_ideal_solar_cell_0.5_μm_thick_by_direct_absorption_percent": 1.0}, "ground_state": {"method": "r²SCAN+rVV10", "program": "dft", "energy_above_hull_meV_per_atom": 0, "magnetic_order": "none"}, "notes_on_the_results": {"notes": ["Every transition is moved up by 0.92 eV, which makes the least direct gap 3.48 eV, as in HSE06. The band gap in HSE06 is 3.43 eV, and without phonons nothing is absorbed between the two.", "The transition across r²SCAN+rVV10's least direct gap, at the zone-boundary point k = (0.5, 0, 0), is forbidden or nearly so: its Kane energy 2|p|²/m is under 0.01 eV. The first transition at that point whose mean Kane energy is 1 eV or more lies 0.91 eV higher.", "Some polarisation reaches 1 per μm at 3.53 eV, and at 3.74 eV all of them do, a spread of 0.21 eV. The first polarisation lies at 30° from a and the last at 30° from c, 81° apart.", "Up to 10 eV, the mean ε₂, smoothed by 0.1 eV, has peaks of 5.2 at 5.5 eV and 6.2 at 8.7 eV."]}, "run_times": {"this_property": ["HSE06 single point with band energies (52 atoms, 4 k-points, bands at 6 k-points): 48 s on 32 vCPUs (AMD EPYC).", "r²SCAN+rVV10 single point with independent-particle optics (52 atoms, 18 k-points, 428 bands, k·p interpolation between the k-points): 2.1 min on 16 vCPUs (AMD EPYC).", "r²SCAN+rVV10 single point with independent-particle optics (52 atoms, 18 k-points, 1 k-point for the optics, 102 empty bands): 79 s on 16 vCPUs (AMD EPYC).", "Together these used 81 vCPU-minutes."]}}